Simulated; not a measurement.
{"material": "Pm-3m TiRu(110) on R32 Ni₃S₂(10-11)", "family": "joints between two conductors", "design": {"substrate": "Ni3S2", "film": "TiRu", "fit": 1}, "method": "One abrupt interface between two stoichiometric slabs in vacuum, at 0 K, with the film strained to the substrate. Indices are on the axes of each space group's standard setting. Each crystal was relaxed beforehand in r²SCAN+rVV10 in VASP. The learned potential PET-MAD ranked its faces and endings, and with D3 chose the arrangement, and but for magnetic metals and some other magnets set the film's thinning and inner displacements and each slab's far face, which DFT holds as they are. r²SCAN+rVV10 in our DFT code (PAW, 480 eV, dipole correction) relaxed up to 6 Å on each side of the interface, and the same atoms of each slab alone, for up to three pairs of endings. The values are those of the pair with the highest work of separation less the cost of its two cuts, which is the potential's less what the bare slabs gain in DFT.", "check_against_measurements": {"summary": "The works were compared with published values for 30 pairs. The 6 pairs of solid elements, whose values rest on estimated surface energies, were 0.27 J/m² off (root mean square), but the 24 of a metal on a carbide, nitride or boride, mostly measured as liquid drops and then raised by 28% (the median by which the solid metals' calculated surface energies exceed their liquids' measured surface tensions), were 1.3 J/m² too high on average, and their differences hardly beat predicting none (1.15 against 1.26 J/m²). The work functions of 41 faces, nearly all of elements, were 0.31 eV off, and 0.11 eV too low on average. Works between other compounds, and the distance, are unchecked. About a fifth of the library was added after this comparison: most of its magnets, ordered alloys and semimetals, every crystal of over 24 atoms, and those with Pr, Nd or a noble gas.", "properties": {"work of separation": {"bar": "missed, with an error in a change of 1.18 J/m², against a bar of 0.45 and 1.44 for predicting no change", "least_change_taken_as_resolved": "1.45 J/m²"}, "contact potential": {"bar": "missed, with an error in a change of 0.41 eV, against a bar of 0.30 and 0.82 for predicting no change", "least_change_taken_as_resolved": "0.45 eV"}}}, "warnings": ["Nothing tests how far the two crystals would react in time, or whether this interface could be grown. Other faces, endings or oxygen contents can give very different values."], "substrate": {"formula": "Ni3S2", "space_group": "R32", "lattice_lengths_A": [5.659, 5.659, 7.032], "face": "(10-11)", "cells_in_the_ending": 1, "outer_planes_before_relaxing": "NiS, Ni at 1.0 Å, NiS at 2.0 Å", "on_the_relaxed_bare_face": "each element's outermost atom lies at a depth of 0.0 Å for S and 0.1 Å for Ni", "bare_work_function_eV": 4.7}, "film": {"formula": "TiRu", "space_group": "Pm-3m", "lattice_lengths_A": [3.064, 3.064, 3.064], "face": "(110)", "cells_in_the_ending": 1, "outer_planes_before_relaxing": "TiRu, TiRu at 2.2 Å", "on_the_relaxed_bare_face": "each element's outermost atom lies at a depth of 0.0 Å for Ti and 0.1 Å for Ru", "note": "The lattice lengths are the unstrained crystal's, and the bare levels the strained film's.", "bare_work_function_eV": 4.58}, "fit": "6 cells of TiRu(110) on 5 of Ni₃S₂(10-11), with [1-10] along [2-31-1], in 80.9 Å² and 147 atoms; the film is strained by +3.4% and −1.8% in the plane and −1.1% along its normal", "values": {"work_of_separation_J_per_m2": 3.07, "shortest_distance_across_A": 2.29, "contact_potential_eV": -0.12}, "standard_errors": {}, "definitions": {"work_of_separation_J_per_m2": "The energy to part the interface into two relaxed slabs, with the film still strained.", "shortest_distance_across_A": "The shortest distance between an atom of the substrate and one of the film.", "contact_potential_eV": "The film's work function less the substrate's, on the bare faces that join."}, "search": ["the learned potential PET-MAD, with D3's dispersion, relaxed 32 placings, and has a work of separation of 3.36 J/m² for this one", "Ni₃S₂ ends, before relaxing and in one cell of its face, in NiS, Ni at 1.0 Å, NiS at 2.0 Å", "TiRu ends, before relaxing and in one cell of its face, in TiRu, TiRu at 2.2 Å"], "other_endings": [], "bonding": "shortest distance across 2.29 Å (Ti–S, the film's atom first); contacts within 1.17 times their covalent radii and 0.7 Å of both atoms' shortest: Ti–S 8.7 per nm² at 2.29–2.91 Å, Ru–S 4.9 per nm² at 2.32–2.60 Å, Ti–Ni 13.6 per nm² at 2.34–3.10 Å, Ru–Ni 7.4 per nm² at 2.46–2.86 Å", "structure": {"cell_A": [[-8.004, 4.021, 0.0], [-4.099, -8.042, 0.0], [0.0, 0.0, 35.84]], "symbols": "Ni S Ni S Ni Ni S Ni S Ni Ni S Ni S Ni Ni S Ni S Ni Ni S Ni S Ni Ni S Ni S Ni Ni S Ni S Ni Ni S Ni S Ni Ni S Ni S Ni Ni S Ni S Ni Ni S Ni S Ni Ni S Ni S Ni Ni S Ni S Ni Ni S Ni S Ni Ni S Ni S Ni Ti Ru Ti Ru Ti Ru Ti Ru Ti Ru Ti Ru Ti Ru Ti Ru Ti Ru Ti Ru Ti Ru Ti Ru Ti Ru Ti Ru Ti Ru Ti Ru Ti Ru Ti Ru Ti Ru Ti Ru Ti Ru Ti Ru Ti Ru Ti Ru Ti Ru Ti Ru Ti Ru Ti Ru Ti Ru Ti Ru Ti Ru Ti Ru Ti Ru Ti Ru Ti Ru Ti Ru", "substrate_atoms": 75, "positions_from_the_learned_potential_A": [[-5.07, -3.8, 6.65], [-7.07, -2.97, 6.51], [-6.98, -0.95, 7.51], [-4.96, -0.92, 8.54], [-7.96, -2.91, 8.6], [-5.03, -3.98, 10.54], [-7.02, -2.98, 10.58], [-6.99, -0.99, 11.56], [-5.0, -0.96, 12.56], [-8.05, -2.99, 12.59], [-5.13, -3.97, 14.53], [-7.13, -3.05, 14.62], [-7.06, -1.05, 15.76], [-5.05, -1.04, 16.65], [-3.96, -2.93, 16.54], [-5.03, 0.22, 6.65], [-7.03, 1.05, 6.51], [-6.94, 3.07, 7.51], [-9.02, -4.94, 8.54], [-7.92, 1.11, 8.6], [-4.99, 0.04, 10.54], [-6.98, 1.04, 10.58], [-6.95, 3.03, 11.56], [-9.06, -5.01, 12.54], [-7.98, 1.06, 12.58], [-5.08, -0.02, 14.58], [-7.07, 0.97, 14.65], [-7.06, 2.94, 15.76], [-9.17, -5.06, 16.67], [-4.02, 1.02, 16.58], [-9.05, 0.22, 6.65], [-3.05, -2.97, 6.51], [-2.96, -0.95, 7.51], [-0.94, -0.92, 8.54], [-3.94, -2.91, 8.6], [-9.01, 0.04, 10.54], [-2.99, -2.98, 10.58], [-2.97, -0.99, 11.56], [-0.97, -0.97, 12.55], [-4.05, -2.96, 12.56], [-9.09, -0.0, 14.44], [-3.03, -2.97, 14.49], [-2.97, -0.99, 15.62], [-1.07, -1.05, 16.67], [-8.32, 0.91, 16.64], [-1.01, 0.22, 6.65], [-3.01, 1.05, 6.51], [-7.02, -4.97, 7.51], [-5.0, -4.94, 8.54], [-3.9, 1.11, 8.6], [-0.97, 0.04, 10.54], [-2.95, 1.04, 10.58], [-7.03, -5.01, 11.56], [-5.04, -4.98, 12.56], [-3.99, 1.04, 12.6], [-1.02, 0.0, 14.56], [-3.0, 1.02, 14.6], [-7.07, -5.01, 15.73], [-5.02, -4.85, 16.71], [-4.14, -6.96, 16.6], [-9.09, -3.8, 6.65], [-11.09, -2.97, 6.51], [-3.0, -4.97, 7.51], [-8.98, -0.92, 8.54], [-3.98, -6.93, 8.6], [-9.05, -3.98, 10.54], [-11.04, -2.98, 10.58], [-3.01, -5.01, 11.56], [-9.01, -1.0, 12.51], [-4.08, -6.99, 12.58], [-9.18, -4.08, 14.52], [-11.15, -3.07, 14.58], [-3.15, -5.04, 15.46], [-9.22, -1.11, 16.31], [-8.33, -3.03, 16.56], [-5.51, 0.61, 29.33], [-4.19, -1.74, 29.16], [-3.51, -0.4, 27.24], [-6.19, -0.74, 27.17], [-5.51, 0.6, 25.04], [-4.19, -1.74, 25.01], [-3.51, -0.4, 22.92], [-6.19, -0.74, 22.92], [-5.5, 0.59, 20.77], [-4.21, -1.75, 20.74], [-3.49, -0.47, 18.56], [-6.23, -0.7, 18.68], [-1.51, -1.4, 29.33], [-8.19, 0.27, 29.16], [-7.51, 1.61, 27.24], [-2.19, -2.75, 27.17], [-1.51, -1.41, 25.04], [-8.19, 0.27, 25.01], [-7.51, 1.61, 22.92], [-2.19, -2.75, 22.91], [-1.52, -1.41, 20.78], [-8.19, 0.29, 20.77], [-7.48, 1.67, 18.68], [-2.16, -2.74, 18.71], [-6.87, -2.07, 29.33], [-5.55, -4.42, 29.16], [-4.88, -3.08, 27.24], [-7.56, -3.42, 27.17], [-6.88, -2.08, 25.04], [-5.56, -4.42, 25.01], [-4.88, -3.09, 22.91], [-7.56, -3.42, 22.92], [-6.9, -2.08, 20.77], [-5.54, -4.46, 20.78], [-4.99, -3.13, 18.67], [-7.51, -3.46, 18.86], [-2.87, -4.08, 29.33], [-9.55, -2.41, 29.16], [-8.88, -1.07, 27.24], [-3.56, -5.43, 27.17], [-2.88, -4.09, 25.04], [-9.56, -2.41, 25.01], [-8.88, -1.07, 22.92], [-3.55, -5.43, 22.92], [-2.86, -4.08, 20.72], [-9.56, -2.4, 20.76], [-8.83, -1.06, 18.58], [-3.56, -5.46, 18.69], [-8.24, -4.75, 29.33], [-2.82, 0.94, 29.16], [-6.24, -5.76, 27.24], [-4.82, 1.94, 27.17], [-8.24, -4.76, 25.04], [-2.82, 0.94, 25.01], [-6.24, -5.77, 22.92], [-4.82, 1.94, 22.92], [-8.25, -4.76, 20.78], [-2.82, 0.91, 20.77], [-6.31, -5.84, 18.5], [-4.81, 1.96, 18.8], [-4.24, -6.76, 29.33], [-6.82, 2.95, 29.16], [-10.24, -3.75, 27.24], [-0.82, -0.07, 27.17], [-4.24, -6.77, 25.04], [-6.83, 2.95, 25.01], [-10.25, -3.75, 22.92], [-0.83, -0.06, 22.92], [-4.23, -6.74, 20.75], [-6.83, 2.98, 20.78], [-10.25, -3.69, 18.49], [-0.86, -0.08, 18.74]], "relaxed_positions_A": [[-5.07, -3.8, 6.65], [-7.07, -2.97, 6.51], [-6.98, -0.95, 7.51], [-4.96, -0.92, 8.54], [-7.96, -2.91, 8.6], [-5.03, -3.98, 10.54], [-7.02, -2.98, 10.58], [-6.99, -0.99, 11.56], [-5.0, -0.96, 12.56], [-8.03, -2.99, 12.59], [-5.1, -3.96, 14.55], [-7.11, -3.03, 14.62], [-7.05, -1.04, 15.74], [-5.04, -1.05, 16.64], [-3.95, -2.93, 16.58], [-5.03, 0.22, 6.65], [-7.03, 1.05, 6.51], [-6.94, 3.07, 7.51], [-9.02, -4.94, 8.54], [-7.92, 1.11, 8.6], [-4.99, 0.04, 10.54], [-6.98, 1.04, 10.58], [-6.95, 3.03, 11.56], [-9.05, -5.01, 12.54], [-7.99, 1.06, 12.58], [-5.06, -0.0, 14.58], [-7.06, 0.99, 14.62], [-7.04, 2.95, 15.7], [-9.17, -5.02, 16.66], [-4.06, 1.02, 16.6], [-9.05, 0.22, 6.65], [-3.05, -2.97, 6.51], [-2.96, -0.95, 7.51], [-0.94, -0.92, 8.54], [-3.94, -2.91, 8.6], [-9.01, 0.04, 10.54], [-2.99, -2.98, 10.58], [-2.97, -0.99, 11.56], [-0.97, -0.97, 12.55], [-4.03, -2.96, 12.56], [-9.09, 0.01, 14.46], [-3.03, -2.95, 14.51], [-2.96, -0.98, 15.65], [-1.02, -1.01, 16.66], [-8.27, 0.95, 16.64], [-1.01, 0.22, 6.65], [-3.01, 1.05, 6.51], [-7.02, -4.97, 7.51], [-5.0, -4.94, 8.54], [-3.9, 1.11, 8.6], [-0.97, 0.04, 10.54], [-2.95, 1.04, 10.58], [-7.03, -5.01, 11.56], [-5.03, -4.99, 12.56], [-3.98, 1.04, 12.6], [-1.03, 0.02, 14.57], [-3.01, 1.04, 14.61], [-7.09, -5.01, 15.72], [-5.02, -4.85, 16.69], [-4.11, -6.99, 16.64], [-9.09, -3.8, 6.65], [-11.09, -2.97, 6.51], [-3.0, -4.97, 7.51], [-8.98, -0.92, 8.54], [-3.98, -6.93, 8.6], [-9.05, -3.98, 10.54], [-11.04, -2.98, 10.58], [-3.01, -5.01, 11.56], [-9.0, -1.0, 12.51], [-4.07, -7.0, 12.58], [-9.16, -4.05, 14.53], [-11.14, -3.05, 14.59], [-3.13, -5.04, 15.52], [-9.18, -1.06, 16.34], [-8.3, -3.01, 16.58], [-5.49, 0.61, 29.38], [-4.17, -1.74, 29.21], [-3.49, -0.39, 27.29], [-6.18, -0.73, 27.22], [-5.5, 0.61, 25.09], [-4.18, -1.74, 25.06], [-3.49, -0.4, 22.95], [-6.18, -0.73, 22.96], [-5.49, 0.6, 20.8], [-4.2, -1.74, 20.79], [-3.44, -0.46, 18.59], [-6.21, -0.69, 18.7], [-1.49, -1.4, 29.38], [-8.17, 0.27, 29.21], [-7.5, 1.62, 27.29], [-2.17, -2.74, 27.22], [-1.49, -1.4, 25.09], [-8.18, 0.27, 25.06], [-7.49, 1.62, 22.95], [-2.18, -2.75, 22.95], [-1.5, -1.41, 20.83], [-8.16, 0.29, 20.81], [-7.47, 1.67, 18.71], [-2.18, -2.76, 18.74], [-6.86, -2.07, 29.38], [-5.54, -4.42, 29.21], [-4.86, -3.07, 27.29], [-7.54, -3.41, 27.22], [-6.86, -2.07, 25.09], [-5.54, -4.42, 25.06], [-4.86, -3.08, 22.94], [-7.54, -3.41, 22.97], [-6.88, -2.07, 20.8], [-5.53, -4.45, 20.82], [-4.97, -3.11, 18.7], [-7.5, -3.45, 18.86], [-2.86, -4.08, 29.38], [-9.54, -2.41, 29.21], [-8.86, -1.06, 27.29], [-3.54, -5.42, 27.22], [-2.86, -4.08, 25.09], [-9.54, -2.41, 25.06], [-8.87, -1.07, 22.94], [-3.54, -5.42, 22.96], [-2.84, -4.07, 20.76], [-9.56, -2.39, 20.8], [-8.8, -1.06, 18.6], [-3.53, -5.45, 18.73], [-8.23, -4.75, 29.38], [-2.8, 0.94, 29.21], [-6.23, -5.76, 27.29], [-4.81, 1.95, 27.22], [-8.23, -4.75, 25.09], [-2.81, 0.94, 25.06], [-6.22, -5.77, 22.95], [-4.81, 1.94, 22.97], [-8.22, -4.76, 20.83], [-2.81, 0.92, 20.8], [-6.28, -5.83, 18.53], [-4.79, 1.98, 18.8], [-4.22, -6.76, 29.38], [-6.81, 2.95, 29.21], [-10.23, -3.74, 27.29], [-0.81, -0.06, 27.22], [-4.23, -6.76, 25.09], [-6.81, 2.95, 25.06], [-10.23, -3.75, 22.94], [-0.81, -0.06, 22.97], [-4.21, -6.73, 20.8], [-6.81, 2.99, 20.83], [-10.24, -3.68, 18.55], [-0.85, -0.09, 18.78]], "largest_force_eV_per_A": 0.047}, "run_times": ["structure search with the learned potential PET-MAD and D3 (147 atoms): 175 s on 16 vCPUs (AMD EPYC).", "r²SCAN+rVV10 relaxation of a slab in our DFT code, 3 runs (72 to 147 atoms): 37 to 325 s each on 16 vCPUs (AMD EPYC, Intel Xeon).", "r²SCAN+rVV10 single point of a slab in our DFT code, 3 runs (72 to 147 atoms): 68 to 283 s each on 16 vCPUs (AMD EPYC, Intel Xeon)."]}